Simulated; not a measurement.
{"formula": "Ba3MgNb2O9", "space_group": "P-3m1", "property": "vacancy", "of": {"defect": "O vacancy", "site": ["O", "3e", 0.5, 0, 0], "charge": 0}, "method": {"name": "r²SCAN supercell, relaxed in a fixed cell", "program": "dft", "known_error": "In 25 pure metals the vacancy's energy was 0.3 eV from the measured one on average and up to 1.1 eV off, and O's in twelve oxides 0.8 eV and up to 1.9; no alloy or metallic compound was checked, and of magnetic compounds only two oxides, whose O vacancies were 0.3 and 0.9 eV too high."}, "notes": ["It is in a supercell of 90 atoms that repeats every 10.0 Å.", "In the compound the chemical potential of O is at most its element's, and wherever it is lower, the vacancy costs less by as much.", "Only the neutral defect was calculated, though in a crystal with a gap a charged one may cost less.", "An element's sites are numbered in the order in which the structure lists them.", "The remaining notes are on the crystal's structure and ground state.", "In a wide-gap oxide of Ti, V, Nb, Ta, Mo or W, the gap in r²SCAN is typically 0 to 15% below the measured edge of absorption, by our tests."], "values": {"formation_energy_with_its_atom_put_in_its_element_eV": 6.52, "the_same_with_no_atom_moved_eV": 6.69, "element_as": "O₂ molecules", "change_of_net_moment_muB": 0.0}, "structure": {"cell": {"a": 5.785, "c": 7.1}, "sites": [["Ba", "1a", 0, 0, 0], ["Ba", "2d", "1/3", "2/3", 0.3331], ["Mg", "1b", 0, 0, 0.5], ["Nb", "2d", "1/3", "2/3", 0.8212], ["O", "3e", 0.5, 0, 0], ["O", "6i", 0.1718, 0.8282, 0.6745]], "relaxed_in": "r²SCAN", "starting_structure": "a measured one from the Crystallography Open Database"}, "ground_state": {"method": "r²SCAN", "program": "dft", "energy_above_hull_meV_per_atom": 0, "magnetic_order": "none"}, "notes_on_the_results": {"notes": ["Of the sites that DFT relaxed, the cheapest is O1.", "Relaxing moves the nearest atoms: 2 Nb by 0.06 Å outwards.", "The crystal's gap in r²SCAN is 3.30 eV, and the vacancy leaves 2.0 electrons in it, about 2.9 eV above the valence band.", "A learned potential (PET-OMat) gave DFT its first guesses, and found no other low minimum by pushing the atoms around this vacancy. Also relaxed: O2, 0.01 eV higher (its largest move is Nb's 0.13 Å and its highest filled level lies about 3.1 eV above the valence band)."]}, "run_times": {"this_property": ["The learned potential PET-OMat, relaxations of a supercell with a vacancy (89 atoms, 2 defect positions): 63 s on 16 vCPUs (AMD EPYC).", "r²SCAN relaxation in a fixed cell, 4 runs (2×2×2 k-mesh): from 20 s (90 atoms, 5 steps) to 93 s (89 atoms, spin-polarised, 8 steps) on 16 vCPUs (AMD EPYC), summing to 3.1 min.", "r²SCAN single point, 8 runs (89 atoms): from 20 s (18 k-points) to 2.6 min (18 k-points, spin-polarised) on 16 vCPUs, summing to 7.5 min.", "r²SCAN single point, 2 runs (15 atoms): 10 s (48 k-points) and 13 s (108 k-points) on 4 vCPUs (Intel Xeon).", "Together these used 3.1 vCPU-hours.", "Its runs, timed or not, include those on the perfect crystal, but not any shared ones behind its element's energy."]}}